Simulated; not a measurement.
{"formula": "Fe7Co", "space_group": "R-3m", "property": "surface energy and work function", "of": {"face": "(1 0 -1 1)", "termination": "half a plane of Fe, with Fe at 0.44 Å, Fe at 0.87 Å, Fe at 1.29 Å and Co at 1.72 Å beneath it as cut"}, "method": {"name": "r²SCAN on a slab", "program": "dft", "known_error": "In our r²SCAN tests on four faces of Fe and Ni, work functions were 0.25 to 1.0 eV too low, and Fe's mean surface energy matched measurement; other magnets' are untested."}, "notes": ["The slab was started in the crystal's magnetic order, and no other was tried at the face.", "The surface stress is rough: in our test on one face of a metal, it went from 0.8 to 1.9 N/m with the mesh and the thickness.", "The moments are sizes, for each element's outermost atoms, however deep those lie. Each is within a sphere whose radius is about 0.4 of its atom's shortest bond, so a change in that bond at the face changes the value by that alone.", "The cut leaves half of one plane on each side, and a face that ends in a whole plane can have very different values.", "The cut breaks 66.8 Fe–Fe (2.45 to 2.88 Å) and 14.8 Fe–Co (2.46 to 2.87 Å) bonds per nm², for the two new faces together.", "The slab is bare and stoichiometric. A learned potential (PET-OMat) chose its cut and starting positions, from which r²SCAN relaxed it. A reconstruction may have been missed, and no other thickness was tried.", "The remaining notes are on the crystal's structure and ground state.", "r²SCAN puts the magnetic metals Cr, Fe and Co too low in energy beside many of their compounds, so one that has been made can seem unstable, most of all where that element is among its competing phases.", "r²SCAN can give a metal moments that are too large, or that the real one lacks, and can choose the wrong order."], "structure": {"cell": {"a": 4.032, "c": 19.74}, "sites": [["Fe", "3a", 0, 0, 0], ["Fe", "6c", 0, 0, 0.1263], ["Fe", "6c", 0, 0, 0.2515], ["Fe", "6c", 0, 0, 0.3763], ["Co", "3b", 0, 0, 0.5]], "relaxed_in": "r²SCAN", "starting_structure": "a calculated one from the Alexandria database", "slab": {"atoms": 48, "thickness_A": 10.3, "surface_cell": {"a": 4.03, "b": 13.36, "gamma": 90.0}}}, "values": {"surface_energy_J_per_m2": 2.69, "work_function_eV": 3.91, "tensile_surface_stress_averaged_over_directions_N_per_m": 2.8, "outer_atoms_move_out_from_slab_middle_A": {"Fe": -0.09}, "moment_within_spheres_of_topmost_atoms_μB": {"Fe": 3.08, "Co": 1.96}, "their_moment_within_spheres_in_the_crystal_μB": {"Fe": 2.83, "Co": 1.94}}, "ground_state": {"method": "r²SCAN", "program": "dft", "energy_above_hull_meV_per_atom": 7, "magnetic_order": "ferromagnetic"}, "notes_on_the_results": {"notes": ["Another cut of this face gives 2.71 J/m², as the mean of its two sides."]}, "run_times": {"this_property": ["The learned potential PET-OMat, first guess at the structure, which DFT may not use (8 atoms): 13 s on 4 vCPUs (AMD EPYC).", "The learned potential PET-OMat, screening and relaxations of candidate slabs, 3 runs (at most 96 atoms): from 39 s (1 face) to 2.8 min (15 faces) on 16 vCPUs (AMD EPYC), summing to 4.2 min.", "r²SCAN relaxation in a fixed cell, 4 runs (spin-polarised, cell with vacuum): from 29 s (16 atoms, 81 k-points, 5 steps) to 3.5 min (48 atoms, 36 k-points, 4 steps) on 16 vCPUs (AMD EPYC), summing to 8.0 min.", "r²SCAN single point, 8 runs (spin-polarised): from 25 s (8 atoms, 1,960 k-points) to 3.6 min (48 atoms, 64 k-points, cell with vacuum) on 16 vCPUs (AMD EPYC), summing to 15 min.", "Together these used 7.2 vCPU-hours.", "These runs were for 4 cuts of its faces together."]}}